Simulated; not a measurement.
{"formula": "Rb2Ti6O13", "space_group": "C2/m", "property": "electric field gradients and quadrupole couplings", "method": {"name": "r²SCAN", "program": "dft", "known_error": "In our tests on 74 crystals, 83 quadrupole couplings of various elements lay typically 10% from the measured ones, and within 25% four times in five, though small ones can be far off."}, "notes": ["The gradients are for atoms at rest. Vzz is the tensor's principal value of largest size. A coupling is the size of eQVzz/h, for the isotope's tabulated quadrupole moment Q (Stone, IAEA, INDC(NDS)-0833, 2021). A site's number counts its element's sites in the structure's order.", "The remaining notes are on the crystal's structure and ground state.", "In a wide-gap oxide of Ti, V, Nb, Ta, Mo or W, the gap in r²SCAN is typically 0 to 15% below the measured edge of absorption, by our tests."], "caution": "Some of these results are doubtful; see the notes after them.", "structure": {"cell": {"a": 15.974, "b": 3.812, "c": 9.123, "beta": 100.49}, "sites": [["Rb", "4i", 0.455, 0, 0.2503], ["Ti", "4i", 0.1144, 0, 0.0953], ["Ti", "4i", 0.1742, 0, 0.4376], ["Ti", "4i", 0.234, 0, 0.78], ["O", "2a", 0, 0, 0], ["O", "4i", 0.0824, 0, 0.2896], ["O", "4i", 0.1393, 0, 0.6155], ["O", "4i", 0.1697, 0, 0.9172], ["O", "4i", 0.2383, 0, 0.2383], ["O", "4i", 0.2963, 0, 0.5718], ["O", "4i", 0.3588, 0, 0.89]], "relaxed_in": "r²SCAN", "starting_structure": "a calculated one from the Materials Project"}, "values": {"sites": {"Rb": {"Vzz_1e21_V_per_m2": 5.72, "asymmetry": 0.12, "isotope": "87Rb", "quadrupole_coupling_size_MHz": 18.5, "highest_NQR_line_MHz": 9.26}, "Ti1": {"Vzz_1e21_V_per_m2": 2.16, "asymmetry": 0.8, "Vzz_axis": "at 15° to its shortest bond (to O)", "isotope": "49Ti", "quadrupole_coupling_size_MHz": 12.9, "highest_NQR_line_MHz": 2.58}, "Ti2": {"Vzz_1e21_V_per_m2": -5.61, "asymmetry": 0.49, "Vzz_axis": "at 22° to its shortest bond (to O)", "isotope": "49Ti", "quadrupole_coupling_size_MHz": 33.5, "highest_NQR_line_MHz": 7.0}, "Ti3": {"Vzz_1e21_V_per_m2": -2.1, "asymmetry": 0.67, "Vzz_axis": "at 28° to its shortest bond (to O)", "isotope": "49Ti", "quadrupole_coupling_size_MHz": 12.5, "highest_NQR_line_MHz": 2.56}, "O1": {"Vzz_1e21_V_per_m2": -1.47, "asymmetry": 0.65, "isotope": "17O", "quadrupole_coupling_size_MHz": 0.912, "highest_NQR_line_MHz": 0.256}, "O2": {"Vzz_1e21_V_per_m2": 1.33, "asymmetry": 0.67, "isotope": "17O", "quadrupole_coupling_size_MHz": 0.822, "highest_NQR_line_MHz": 0.23}, "O3": {"Vzz_1e21_V_per_m2": -1.64, "asymmetry": 0.59, "isotope": "17O", "quadrupole_coupling_size_MHz": 1.02, "highest_NQR_line_MHz": 0.288}, "O4": {"Vzz_1e21_V_per_m2": 1.31, "asymmetry": 0.36, "isotope": "17O", "quadrupole_coupling_size_MHz": 0.81, "highest_NQR_line_MHz": 0.237}, "O5": {"Vzz_1e21_V_per_m2": 1.83, "asymmetry": 0.92, "isotope": "17O", "quadrupole_coupling_size_MHz": 1.13, "highest_NQR_line_MHz": 0.303}, "O6": {"Vzz_1e21_V_per_m2": 2.47, "asymmetry": 0.21, "isotope": "17O", "quadrupole_coupling_size_MHz": 1.53, "highest_NQR_line_MHz": 0.455}, "O7": {"Vzz_1e21_V_per_m2": -3.85, "asymmetry": 0.5, "isotope": "17O", "quadrupole_coupling_size_MHz": 2.38, "highest_NQR_line_MHz": 0.684}}}, "ground_state": {"method": "r²SCAN", "program": "dft", "energy_above_hull_meV_per_atom": 0, "magnetic_order": "none"}, "notes_on_the_results": {"notes": ["Where the asymmetry is near 1, Vzz's sign and axis say little."]}, "run_times": {"this_property": ["r²SCAN single point with electric field gradients (21 atoms, 150 k-points): 12 s on 16 vCPUs (AMD EPYC)."]}}